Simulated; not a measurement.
{"step": "AlHI* → AlH* + I*", "face": "D0₂₃-ZrAl₃(110)", "about": "Part of a network of reactions for the thermal atomic layer deposition of ZrAl3 on itself. The slab was cut from the crystal at rev-vdW-DF2's lattice (a = 4.007, c = 17.296 Å), and is 8.6 Å thick, with its lowest 57% of atoms held and Al outermost. In rev-vdW-DF2 it had the lowest surface energy of 26 endings of 5 low-index faces that aren't polar, each in its smallest cell, at chemical potentials midway between those of the film's equilibria with its two neighbouring solids. In rev-vdW-DF2's tests of this slab with Cl, CO and an adatom, a finer k-mesh than the energies' moved an energy of adsorption by up to 0.03 eV (1.9%), a wider cell (where the site was the same) by 0.01 eV (0.7%), and more held layers by 0.05 eV (3.6%), where the percentages are of those energies' mean size. The film is taken to be this form of the crystal, though it may grow in another, or be amorphous.", "method": "Plane-wave PAW DFT in our DFT code. rev-vdW-DF2 made the structures and vibrations, from starts that learned potentials proposed, and r²SCAN+rVV10, optB88-vdW and RPBE are single points on those structures. optB88-vdW is close kin to rev-vdW-DF2, so their agreement shows little, and RPBE has no dispersion, so it binds large fragments too weakly. A star marks what is adsorbed. Each fragment is alone in its cell on a clean face, where a film that grows is crowded and rough. Energies are electronic, with no zero-point energy unless they say so. The slab is Al66Zr18, with its lowest 48 atoms held, in a cell of 1.47 nm² by 25 Å, with a dipole correction. Its k-mesh is 2×2 shifted for structures and 3×3 shifted for energies, which are extrapolated from a Gaussian smearing of 0.2 eV. Each energy had a search for lower electronic states. rev-vdW-DF2's also tested for a magnet, and the other methods have spin only where it found one. Wavenumbers are with the slab held still, so by the reduced mass the stretch of a bond to one of its atoms is too low, by up to about half where that atom is much the lighter. Reactants and products are each at their lowest found, and apart, from runs that aren't among those timed here. Atoms count as bonded within 1.22 times the sum of their covalent radii plus 0.1 Å, and hollows of different stacking aren't told apart.", "search": "The learned potential PET-MAD began 18 scans and 40 guesses with the bonds half made, and refined the lowest, which it also tried at 24 other places. Another learned potential climbed from 32 copies of the lowest tops. DFT tried 2 of the lowest paths, and a lower one may exist. Moves between sites and conformers are taken to be faster than the step. One calculator jumped between all these structures, which is the likely cause of any warning on its trajectory's energy.", "known_errors": ["Against 15 barriers of small molecules on Ru, Rh, Ir and NiAl, derived from measurements (three are those of functionals that match molecular beams, one of them RPBE), the mean absolute error was 0.41 eV (46% of the mean size) in rev-vdW-DF2, 0.50 (55%) in r²SCAN+rVV10, 0.35 (39%) in optB88-vdW and 0.16 (18%) in RPBE. On average rev-vdW-DF2 put the 7 from the gas 0.56 eV (77%) too low, the 5 splittings on the surface 0.29 eV (31%) too low and the 3 recombinations 0.28 eV (22%) too high. In rev-vdW-DF2, 29 differences between them of over 0.2 eV (0.87 on average) were 58% off, and 86% had the right sign. So rev-vdW-DF2 missed our pass mark (0.2 eV and 25%, with differences under 50% off and 85% right in sign). RPBE met it. Trends between faces are barely tested. No measured case had a halogen, a precursor or a large ligand, or was on Mo or a silicide.", "In all 26 whole reactions that were checked against tabulated enthalpies (of metal halides, carbonyls and RuO₄), all four methods put the way from the gaseous precursor to the film too far uphill, by a mean 1.6 to 1.9 eV a molecule (47% to 57% of the mean size). Their spread doesn't show this error, and how it's shared among the steps is unknown.", "A random 162 steps were searched again on PET-MAD alone, about three times as hard and from another seed. In rev-vdW-DF2 its top was over 0.1 eV lower (about 14% of a typical barrier) in 24, and that much higher in 11. Only 10 of the lower ones were converged saddles that lead to the products, and those were at most 0.5 eV lower.", "As a test of the program alone, VASP made r²SCAN+rVV10 single points on the same structures for 1099 steps of smaller fragments without spin. Its barriers differed from our DFT code's by a mean 0.004 eV (0.6% of their mean size), and by at most 0.03."], "outcome": "The top is a saddle that was converged on DFT's forces, with a negative curvature along its mode. DFT relaxations from its two sides gave the structures before and after it. Those could stop at 0.05 eV/Å, so either may be a shelf and no true minimum.", "top_above_the_reactants_eV": {"rev-vdW-DF2": 0.04, "r²SCAN+rVV10": 0.08, "optB88-vdW": 0.06, "RPBE": 0.12, "range": "0.08 eV, of values near zero (0.04 eV without RPBE)"}, "reaction_energy_eV": {"rev-vdW-DF2": -0.13, "r²SCAN+rVV10": -0.18, "optB88-vdW": -0.11, "RPBE": -0.1, "range": "0.08 eV, 62% of their mean size (0.07 eV without RPBE)", "signs": "agree"}, "rates": {"about": "By transition-state theory, at kT/h over the highest in free energy of the top and the two sides, with no tunnelling, diffusion or count of equivalent paths. Where two fragments meet, a constant is per site, and is to be multiplied by both coverages. The adsorbate's atoms vibrate harmonically on a rigid slab, with imaginary modes and those under 50 cm⁻¹ raised to that, which understates the entropy of what is loosely bound.", "°C": [200, 300, 400], "forward": {"rev-vdW-DF2_zero_point_change_to_the_top_eV": -0.03, "rev-vdW-DF2_prefactor_over_the_top_at_300_°C_per_s": "4.2e+12", "log10_rate_constant_per_s": {"rev-vdW-DF2": [12.4, 12.5, 12.6], "r²SCAN+rVV10": [12.0, 12.2, 12.3], "optB88-vdW": [12.2, 12.3, 12.4], "RPBE": [11.6, 11.8, 12.0], "range": [0.8, 0.7, 0.6], "range_without_RPBE": [0.4, 0.3, 0.3]}}, "backward": {"rev-vdW-DF2_zero_point_change_to_the_top_eV": 0.0, "rev-vdW-DF2_prefactor_over_the_top_at_300_°C_per_s": "1.9e+12", "log10_rate_constant_per_s": {"rev-vdW-DF2": [10.4, 10.7, 11.0], "r²SCAN+rVV10": [9.5, 10.0, 10.3], "optB88-vdW": [10.5, 10.8, 11.0], "RPBE": [10.0, 10.4, 10.7], "range": [1.0, 0.8, 0.7], "range_without_RPBE": [1.0, 0.8, 0.7]}}}, "in_rev-vdW-DF2": {"apart": {"AlHI*": "Al to 3 Al and 1 Zr; H to 1 Al", "AlH*": "Al to 5 Al", "I*": "I to 2 Al"}, "along_the_path": {"before": {"eV_against_the_top_on_the_structures_mesh": -0.01, "parting_Al1–I3_Å": 2.8, "bonded": "Al to 4 Al and 1 Zr; I to 1 Al"}, "top": {"eV_against_the_top_on_the_structures_mesh": 0.0, "parting_Al1–I3_Å": 2.97, "bonded": "Al to 4 Al and 1 Zr; I to 1 Al"}, "after": {"eV_against_the_top_on_the_structures_mesh": -0.12, "parting_Al1–I3_Å": 4.13, "bonded": "Al to 3 Al and 1 Zr; I to 2 Al"}}, "at_the_top": {"bonds_to_the_slab_Å": {"Al1–Zr(s)": [2.75], "Al1–Al(s)": [2.91, 2.94, 3.0, 3.04], "I3–Al(s)": [2.73]}, "own_bonds_Å": {"Al1–H2": 1.6, "Al1–I3": 2.97}, "bader_charge_e": -0.64, "bader_charges_e": {"Al1": 0.75, "H2": -0.69, "I3": -0.7}, "work_function_eV": {"clean": 4.21, "with_it": 4.46}, "d_band_centre_of_the_bonded_atoms_when_clean_eV": 1.24, "largest_move_of_a_slab_atom_Å": 0.1, "wavenumbers_cm-1": "17i 31 81 108 162 243 341 484 1828", "structure_Å": "Al1 0.00 0.00 1.26; H2 0.12 0.79 2.64; I3 -0.30 -2.63 2.60; Zr(s) 0.07 -0.10 -1.50; Al(s) 2.61 -0.57 0.03; Al(s) 0.63 -2.57 0.03; Al(s) -2.55 0.44 -0.28; Al(s) -0.52 2.54 -0.33"}}, "run_times": ["a search for a fragment's poses with the learned potential PET-MAD (87 atoms): 261 s on 16 vCPUs (Intel Xeon).", "a search for a step's saddles with the learned potential PET-MAD (87 atoms): 958 s on 16 vCPUs (Intel Xeon).", "rev-vdW-DF2 search for a saddle and its ends in our DFT code, with the learned potential PET-MAD choosing the steps (87 atoms): 350 s on 16 vCPUs (AMD EPYC).", "rev-vdW-DF2 relaxation of a slab in our DFT code (84 atoms): 34 s on 16 vCPUs (Intel Xeon).", "rev-vdW-DF2 single point on a slab in our DFT code, with a search for lower electronic states, 3 runs (84 to 87 atoms): 63 to 669 s each on 16 vCPUs (AMD EPYC, Intel Xeon).", "r²SCAN+rVV10 single point on a slab in our DFT code, with a search for lower electronic states, 2 runs (84 to 87 atoms): 99 to 163 s each on 16 vCPUs (AMD EPYC, Intel Xeon).", "optB88-vdW single point on a slab in our DFT code, with a search for lower electronic states, 2 runs (84 to 87 atoms): 45 to 56 s each on 16 vCPUs (AMD EPYC).", "RPBE single point on a slab in our DFT code, with a search for lower electronic states, 2 runs (84 to 87 atoms): 31 to 56 s each on 16 vCPUs (AMD EPYC, Intel Xeon).", "searches for saddles and their ends with a learned potential, and not DFT (87 atoms): 19 s on one shared H100.", "rev-vdW-DF2 force constants of an adsorbate by finite differences in our DFT code (87 atoms): 318 s on 16 vCPUs (Intel Xeon)."]}